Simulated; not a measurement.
{"formula": "CaCuSeF", "space_group": "P4/nmm", "property": "electric field gradients and quadrupole couplings", "method": {"name": "r²SCAN", "program": "dft", "known_error": "In our tests on 74 crystals, 83 quadrupole couplings of various elements lay typically 10% from the measured ones, and within 25% four times in five, though small ones can be far off."}, "notes": ["The gradients are for atoms at rest. Vzz is the tensor's principal value of largest size. A coupling is the size of eQVzz/h, for the isotope's tabulated quadrupole moment Q (Stone, IAEA, INDC(NDS)-0833, 2021).", "The remaining notes are on the crystal's structure and ground state.", "r²SCAN puts Cu's and Ag's filled d levels too high, so such a compound's gap is typically 0.6 to 1.1 eV too narrow, and can close."], "values": {"sites": {"Ca": {"Vzz_1e21_V_per_m2": 0.9, "asymmetry": 0.0, "isotope": "43Ca", "quadrupole_coupling_size_MHz": 0.892, "highest_NQR_line_MHz": 0.191}, "Cu": {"Vzz_1e21_V_per_m2": -0.49, "asymmetry": 0.0, "Vzz_axis": "along c", "isotope": "63Cu", "quadrupole_coupling_size_MHz": 2.59, "highest_NQR_line_MHz": 1.3}, "Se": {"Vzz_1e21_V_per_m2": 3.31, "asymmetry": 0.0}, "F": {"Vzz_1e21_V_per_m2": 0.66, "asymmetry": 0.0}}}, "structure": {"origin_choice": 2, "cell": {"a": 3.885, "c": 8.649}, "sites": [["Ca", "2c", 0.25, 0.25, 0.3487], ["Cu", "2a", 0.75, 0.25, 0], ["Se", "2c", 0.25, 0.25, 0.8177], ["F", "2b", 0.75, 0.25, 0.5]], "relaxed_in": "r²SCAN", "starting_structure": "a calculated one, made by putting other elements into a structure from the Materials Project or the Crystallography Open Database and relaxing it with the learned potential PET-OMat"}, "ground_state": {"method": "r²SCAN", "program": "dft", "energy_above_hull_meV_per_atom": 11, "magnetic_order": "none"}, "notes_on_the_results": {"notes": ["By Löwdin's projections, Cu's d orbitals hold 9.85 electrons, and dxy + dx²−y² − (dxz + dyz)/2 − dz² is +0.01, with z along the axis of Vzz. These counts move charge from anions to cations, so they compare only between sites with like neighbours, and to about 0.03 electron. A positive imbalance makes Vzz more positive, but uneven p orbitals, which aren't counted, often outweigh it."]}, "run_times": {"this_property": ["r²SCAN single point with electric field gradients (8 atoms, 294 k-points): 8 s on 4 vCPUs (AMD EPYC).", "r²SCAN single point (8 atoms, 294 k-points): 8 s on 4 vCPUs (AMD EPYC).", "Together these used 64 vCPU-seconds."]}}